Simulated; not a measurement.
{"formula": "RbH2I3O9", "space_group": "P1", "property": "band gap", "method": {"name": "HSE06, without phonons or spin–orbit coupling, but for the values that name the coupling", "program": "dft"}, "notes": ["HSE06's band edges were sought on its k-mesh, at points where the ground state's bands lie at or near their edges, and where its own levels pointed to a narrower gap. So a place that symmetry doesn't fix is usually taken from those bands, and is only rough.", "The change that spin–orbit coupling makes to the gap is from HSE06 made self-consistent with it.", "Coordinates of k are in the reciprocal axes of the conventional cell."], "structure": {"cell": {"a": 7.482, "b": 7.591, "c": 8.245, "alpha": 77.96, "beta": 85.04, "gamma": 82.76}, "sites": [["Rb", "1a", 0, 0, 0], ["Rb", "1a", 0.2767, 0.63, 0.3044], ["H", "1a", 0.1271, 0.8703, 0.6398], ["H", "1a", 0.1652, 0.3113, 0.6815], ["H", "1a", 0.5654, 0.2275, 0.4782], ["H", "1a", 0.7156, 0.4057, 0.8189], ["I", "1a", 0.2992, 0.5148, 0.8151], ["I", "1a", 0.4918, 0.1343, 0.2321], ["I", "1a", 0.5409, 0.9434, 0.8007], ["I", "1a", 0.7482, 0.6876, 0.4878], ["I", "1a", 0.7844, 0.5016, 0.0652], ["I", "1a", 0.9771, 0.1483, 0.4664], ["O", "1a", 0.0022, 0.5773, 0.0563], ["O", "1a", 0.0472, 0.355, 0.5002], ["O", "1a", 0.1034, 0.0015, 0.6488], ["O", "1a", 0.1792, 0.6534, 0.6457], ["O", "1a", 0.2297, 0.287, 0.7861], ["O", "1a", 0.2734, 0.0584, 0.2426], ["O", "1a", 0.3763, 0.7886, 0.9009], ["O", "1a", 0.4482, 0.2426, 0.4249], ["O", "1a", 0.4534, 0.3532, 0.0944], ["O", "1a", 0.5212, 0.4798, 0.7162], ["O", "1a", 0.5509, 0.851, 0.4999], ["O", "1a", 0.5955, 0.0179, 0.985], ["O", "1a", 0.6788, 0.6124, 0.308], ["O", "1a", 0.7409, 0.7832, 0.7954], ["O", "1a", 0.7581, 0.1626, 0.5759], ["O", "1a", 0.8251, 0.2812, 0.2043], ["O", "1a", 0.8308, 0.3875, 0.8754], ["O", "1a", 0.9103, 0.8381, 0.3819]], "relaxed_in": "r²SCAN", "starting_structure": "a measured one from the Crystallography Open Database"}, "values": {"band_gap_eV": 4.84, "gap_type": "direct", "valence_top_at": "near k = (0.3, 0.3, −0.17)", "conduction_bottom_at": "near k = (0.3, 0.3, −0.17)", "least_direct_gap_eV": 4.84, "band_gap_with_spin_orbit_eV": 4.74, "gap_type_with_spin_orbit": "indirect, but nearly direct", "least_direct_gap_with_spin_orbit_eV": 4.75}, "ground_state": {"method": "r²SCAN", "program": "dft", "energy_above_hull_meV_per_atom": 0, "band_gap_eV": 3.99, "band_gap_with_spin_orbit_eV": 3.89, "magnetic_order": "none"}, "notes_on_the_results": {"on_the_method": {"known_error": "In our tests on crystals other than halides to which it gave 4 to 6 eV, HSE06 missed 14 measured band gaps by 0.4 eV on average, nearly always too narrow, and 28 edges of absorption by as much, either way."}}, "run_times": {"this_property": ["HSE06 single point with band energies, 2 runs (30 atoms): 58 s (12 k-points, bands at 3 k-points) and 2.5 min (18 k-points, bands at 10 k-points) on 16 vCPUs (AMD EPYC).", "HSE06+SOC single point with band energies (30 atoms, 12 k-points, bands at 3 k-points): 4.8 min on 32 vCPUs (AMD EPYC).", "Together these used 3.5 vCPU-hours."]}}